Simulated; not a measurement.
{"formula": "NaAlSe2", "space_group": "C2/c", "property": "orbital make-up of the electronic states", "method": {"name": "r²SCAN, with Löwdin's projections of the states", "program": "our DFT code", "known_error": "In our tests on 61 crystals, our DFT code and VASP agreed within 0.05 eV on a centre and 1 point on a share nine times in ten, but another choice of orbitals often changes a share by 10 to 60% of itself, and typically moves a centre by 0.1 eV, or by 0.3 for an early metal's d and 0.7 for a metal's p."}, "notes": ["Our DFT code projects the states on free atoms' orbitals, made orthogonal by Löwdin's method, and our own script averages over energy, so counts and shares are approximate.", "A shell's centre is the mean energy of the middle 80% of its filled states, over all its element's atoms, and its marks are the means around their 10% and 90% points. Its count includes its share of the bonds, so a formally empty shell has one too.", "Energies are from the valence-band top, and states are counted down to −17 eV. A shell may have gaps between its marks, so its centre is a mean and needn't be a level. Weight in a distant band can pull a mark far out, and the centre too.", "The shares of the highest filled and the lowest empty state are means over any states that are degenerate with them. Those within 0.3 eV can differ, since a flatter band nearby can outweigh that state.", "These states are calculated without spin–orbit coupling, which would split Se 4p.", "The remaining notes are on the crystal's structure and ground state.", "The gap in r²SCAN is typically 20 to 30% too narrow, by our tests."], "caution": "Some of these results are doubtful; see the notes after them.", "values": {"filled_shells": {"Al 3p": {"electrons_per_atom": 1.7, "centre_eV": null, "lower_mark_eV": null, "upper_mark_eV": -1.6}, "Se 4p": {"electrons_per_atom": 4.8, "centre_eV": -1.88, "lower_mark_eV": -4.3, "upper_mark_eV": -0.4}}, "shares_within_0.3_eV_of_the_valence_band_top_percent": {"Se 4p": 97, "Al 3p": 1, "the rest": 2}, "shares_within_0.3_eV_of_the_conduction_band_bottom_percent": {"Se 4p": 10, "Al 3p": 10, "the rest": 80}, "shares_of_the_highest_filled_state_percent": {"Se 4p": 99, "the rest": 1}, "shares_of_the_lowest_empty_state_percent": {"Se 4p": 5, "Al 3p": 3, "the rest": 93}}, "structure": {"cell": {"a": 10.816, "b": 10.695, "c": 14.115, "beta": 101.3}, "sites": [["Na", "8f", 0.0627, 0.2143, 0.383], ["Na", "8f", 0.2245, 0.4359, 0.1267], ["Al", "8f", 0.096, 0.1832, 0.652], ["Al", "8f", 0.148, 0.4309, 0.8506], ["Se", "4e", 0, 0.4369, 0.25], ["Se", "4e", 0, 0.9548, 0.25], ["Se", "8f", 0.0557, 0.3034, 0.9558], ["Se", "8f", 0.207, 0.0673, 0.5495], ["Se", "8f", 0.2455, 0.193, 0.2483]], "relaxed_in": "r²SCAN", "starting_structure": "a measured one from the Crystallography Open Database"}, "ground_state": {"method": "r²SCAN", "program": "our DFT code", "energy_above_hull_meV_per_atom": 0, "magnetic_order": "none"}, "notes_on_the_results": {"notes": ["Part of Al 3p lies far down, among the s bands, which pull its lower mark down to −12.3 eV, and can pull its centre too, which comes out at −5.51 eV, so neither is given as a value.", "The rest of the states lies in shells that aren't named, such as most elements' outer s, or in no orbital, as between the atoms. At the conduction-band bottom it is so large that the named shells are a poor description. Most metals' empty p shells aren't projected on, so their neighbours' counts and shares take in part of that weight.", "The remaining notes are on the crystal's structure and ground state.", "The crystal's relaxation moved far from the starting structure."]}, "run_times": {"this_property": ["Our DFT code, r²SCAN single point with density of states (32 atoms, 48 k-points, 256-point k-mesh for the density of states): 1.8 min on 16 vCPUs (AMD EPYC)."]}}